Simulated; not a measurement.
{"material": "amorphous SiO₂/largely crystalline HfO₂ with an oxide layer of 75% Ba and 25% W", "family": "dipole layers between amorphous silica and largely crystalline hafnia", "design": {"dopant": "W", "codopant": "Ba", "share": 75}, "added_cations_1e14_per_cm2": {"Ba": 5.44, "W": 1.81}, "method": "Learned potentials made this structure. NEP89 quenched the two films, and PET-MAD relaxed them, and then, with every mass set to 25 u, melted the middle of the stack at 5000 K, held it at 3200 K for 4.5 ps, cooled it to 1400 K in 9 ps and then to 100 K, and relaxed it. r²SCAN at 500 eV (PAW, Γ point, dipole correction) then relaxed it for up to 12 steps, towards 0.12 eV/Å. Atoms tagged 0 stayed where the potentials put them, and those tagged 2 moved as one body. The undoped stacks' and crystalline oxides' values were calculated beforehand in the DFT code, with the same PAW files. A threshold shift is the vacuum step of a blank, which is the same stack with a layer of HfO₂, less this stack's.", "check_against_measurements": "This method missed its check: for six elements, differences between mean shifts were 0.32 V off, where 0.25 was allowed and predicting no change gives 0.44. That supports a large change's direction, and not its size. The other quantities are unchecked. No measured shift was compared for Ba. No measured shift was compared for W.", "limits": "There is no silicon channel, gate metal or fixed charge, and the layer was put at the interface by hand. The potentials have no explicit long-range electrostatics. PET-MAD's energies favour large dipoles more than r²SCAN's do, so it probably exaggerates differences between layers. The slab's free faces can set its gap. The melt's height is fixed by an assumed volume for each oxide, which the added thickness mostly repeats.", "note": "This is one small glass. Its step scatters from glass to glass by 0.6 to 1.2 V, depending on the layer, so only the mean of many is a prediction. A state's shares are as the DFT code divides it among the atoms, and another division would give other shares.", "zero_of_the_shifts": "The blank only adds HfO₂ to HfO₂, which should shift nothing, yet its vacuum step lies 0.26 ± 0.05 V from that of the stack with no layer, for an unknown cause. So the zero of these shifts is unsure by about that much, and those from the blank were mostly more negative than the measured ones.", "threshold_shift_of_all_cells_V": {"mean": -1.109, "standard_error": 0.077, "cells": 126, "mean_from_the_stack_with_no_layer": -0.844}, "r2SCAN": {"vacuum_step_hafnia_less_silica_eV": 0.404, "slab_gap_eV": 3.65, "highest_filled_state_shares": {"O": 0.95, "Si": 0.0, "Hf": 0.05, "Ba": 0.0, "W": 0.0}, "lowest_empty_state_shares": {"O": 0.42, "Si": 0.01, "Hf": 0.06, "Ba": 0.03, "W": 0.48}, "threshold_shift_V": -1.819, "largest_force_left_eV_per_angstrom": 0.291, "dopants": {"Ba": {"effective_coordination_number": 5.96, "oxygen_bond_angstrom": 2.738, "share_of_its_oxygens_on_Si": 0.38, "share_of_its_oxygens_on_Hf": 0.5}, "W": {"effective_coordination_number": 4.45, "oxygen_bond_angstrom": 1.835, "share_of_its_oxygens_on_Si": 0.1, "share_of_its_oxygens_on_Hf": 0.5}}, "Si_O_Si_bridges": 45, "oxygens_on_one_Si": 6, "O_O_bonds": 0}, "structure_from_the_learned_potentials": {"cell_angstrom": [10.5, 10.5, 30.0], "elements": "O O O O O Si Si O Si Si Si O Si Si O O O Si O Si Si O O Si Si Si O O O O O Si O O O O O O O O Si O O O Si O O O O O O O O Si O O O Si Si O Si Si Si O Si O Si O O O O O Hf O O O Hf O Hf O O O O O O O Hf O O O Hf Hf O O O O Hf O O O O O O Hf Hf O Hf O Hf O O Hf O O Hf Hf O O Hf O Hf O Hf O Hf O Hf O O Hf O Hf O O Hf O O O O O O O Hf Hf O O O O O Ba O Ba W Ba O O O O O O W Ba Ba Ba", "tags": "10101100000011110010110100110001001100111010000101011100101101001011011021122222121211221221222121211111111222211122211221121112221212122121121111111111111111111111", "positions_angstrom": [[10.018, 7.433, 10.986], [6.463, 9.793, 5.332], [8.644, 5.785, 12.704], [7.145, 3.904, 5.712], [3.084, 6.568, 12.454], [9.375, 0.776, 9.126], [5.062, 9.721, 6.17], [4.737, 3.018, 6.256], [2.286, 0.317, 6.249], [1.471, 7.931, 7.518], [6.609, 5.971, 8.605], [3.157, 4.156, 7.986], [2.275, 5.235, 12.088], [9.734, 5.895, 11.562], [1.23, 8.08, 9.104], [9.52, 6.951, 15.852], [5.326, 6.929, 8.23], [5.747, 4.28, 6.447], [4.989, 6.305, 14.329], [3.699, 2.698, 7.445], [0.381, 8.654, 10.343], [4.534, 1.933, 11.293], [3.79, 0.089, 5.613], [3.014, 3.082, 14.435], [8.681, 3.822, 6.28], [6.807, 9.943, 8.599], [10.014, 9.984, 9.933], [4.014, 8.203, 10.304], [4.597, 8.189, 6.06], [6.177, 4.528, 7.998], [0.676, 4.201, 8.624], [3.641, 1.656, 9.967], [8.748, 3.639, 7.9], [8.982, 10.395, 5.392], [0.656, 5.37, 12.272], [6.418, 6.353, 10.227], [1.889, 9.407, 6.961], [8.011, 6.479, 7.884], [9.736, 2.212, 9.826], [7.729, 0.674, 9.14], [2.149, 4.06, 9.269], [4.516, 2.015, 8.664], [4.105, 3.75, 15.45], [9.978, 0.842, 7.609], [9.97, 1.032, 5.993], [5.452, 10.163, 7.709], [8.366, 7.775, 5.57], [2.313, 2.588, 9.956], [2.732, 6.909, 7.266], [1.609, 9.112, 11.376], [0.962, 0.732, 5.385], [3.871, 10.127, 12.231], [3.124, 0.132, 9.828], [3.166, 9.442, 10.915], [9.45, 2.54, 5.633], [2.49, 1.681, 7.123], [5.487, 7.718, 12.26], [7.912, 9.303, 5.911], [5.595, 7.808, 10.623], [6.46, 9.009, 9.911], [9.066, 6.73, 6.624], [4.23, 7.336, 13.37], [4.341, 6.862, 6.921], [4.889, 5.607, 6.016], [4.667, 1.015, 12.657], [9.337, 5.275, 5.942], [9.723, 3.727, 9.198], [6.199, 0.933, 13.05], [0.046, 7.358, 6.954], [2.512, 5.068, 10.475], [9.331, 4.853, 10.316], [7.828, 9.237, 7.544], [9.534, 9.362, 23.128], [1.506, 4.401, 18.69], [7.12, 4.552, 15.481], [0.147, 0.612, 22.849], [6.866, 7.612, 24.219], [5.714, 2.362, 24.658], [4.275, 2.36, 23.139], [2.906, 9.354, 24.601], [9.189, 7.318, 18.804], [0.462, 5.863, 24.664], [0.705, 9.214, 16.371], [5.715, 5.866, 24.658], [4.122, 3.991, 19.029], [1.61, 2.231, 20.239], [6.867, 4.113, 24.224], [2.905, 5.857, 24.612], [3.764, 7.606, 18.912], [0.148, 4.111, 22.852], [9.532, 2.363, 23.131], [2.619, 7.708, 20.583], [2.869, 0.611, 22.654], [5.395, 4.11, 22.843], [2.906, 2.353, 24.617], [6.897, 5.737, 20.71], [9.533, 5.863, 23.127], [6.435, 0.27, 19.401], [0.463, 2.36, 24.668], [8.721, 1.001, 18.553], [6.814, 2.396, 20.685], [9.314, 2.387, 21.006], [1.577, 9.381, 20.29], [5.322, 2.272, 19.37], [0.095, 5.72, 19.253], [6.529, 4.109, 18.797], [2.636, 0.579, 20.591], [5.396, 7.609, 22.833], [4.278, 5.858, 23.138], [2.872, 7.598, 22.653], [8.153, 2.366, 24.596], [8.078, 7.51, 20.508], [5.723, 9.446, 17.234], [4.053, 5.85, 20.964], [1.615, 7.608, 24.238], [1.613, 4.107, 24.244], [8.122, 4.112, 22.64], [4.087, 9.317, 21.023], [5.363, 5.859, 19.4], [8.122, 0.616, 22.639], [6.863, 0.613, 24.222], [9.37, 5.855, 20.982], [5.008, 9.326, 19.033], [8.154, 9.363, 24.589], [2.624, 4.049, 20.378], [4.047, 2.327, 21.026], [8.178, 0.78, 20.46], [2.87, 4.1, 22.66], [0.464, 9.36, 24.666], [4.279, 9.359, 23.13], [6.976, 10.307, 15.195], [1.615, 0.608, 24.24], [8.081, 2.7, 13.401], [0.15, 7.613, 22.844], [8.038, 4.043, 20.396], [5.715, 9.362, 24.652], [8.154, 5.866, 24.591], [6.337, 7.837, 19.552], [8.124, 7.61, 22.637], [9.298, 4.254, 18.83], [5.324, 5.938, 17.325], [5.393, 0.612, 22.837], [5.759, 4.054, 16.698], [7.236, 0.413, 17.211], [1.533, 5.981, 20.668], [1.58, 2.712, 15.048], [2.837, 4.052, 13.061], [9.288, 0.131, 13.509], [8.533, 1.645, 15.8], [9.59, 4.269, 14.764], [3.855, 0.628, 18.987], [3.051, 6.711, 16.435], [10.015, 8.092, 17.108], [0.344, 2.242, 17.957], [5.944, 2.042, 17.329], [0.932, 7.061, 17.907], [8.862, 9.371, 20.925], [3.69, 1.674, 13.801], [8.566, 9.194, 17.155], [3.438, 8.396, 14.273], [7.93, 1.035, 14.15], [6.807, 7.61, 15.684], [6.347, 4.61, 12.852], [1.53, 10.247, 14.122]]}, "structure_after_r2SCAN": {"cell_angstrom": [10.5, 10.5, 30.0], "elements": "O O O O O Si Si O Si Si Si O Si Si O O O Si O Si Si O O Si Si Si O O O O O Si O O O O O O O O Si O O O Si O O O O O O O O Si O O O Si Si O Si Si Si O Si O Si O O O O O Hf O O O Hf O Hf O O O O O O O Hf O O O Hf Hf O O O O Hf O O O O O O Hf Hf O Hf O Hf O O Hf O O Hf Hf O O Hf O Hf O Hf O Hf O Hf O O Hf O Hf O O Hf O O O O O O O Hf Hf O O O O O Ba O Ba W Ba O O O O O O W Ba Ba Ba", "tags": "10101100000011110010110100110001001100111010000101011100101101001011011021122222121211221221222121211111111222211122211221121112221212122121121111111111111111111111", "positions_angstrom": [[10.028, 7.442, 10.965], [6.463, 9.793, 5.332], [8.674, 5.787, 12.684], [7.145, 3.904, 5.712], [3.122, 6.532, 12.37], [9.382, 0.776, 9.132], [5.062, 9.721, 6.17], [4.737, 3.018, 6.256], [2.286, 0.317, 6.249], [1.471, 7.931, 7.518], [6.609, 5.971, 8.605], [3.157, 4.156, 7.986], [2.314, 5.2, 12.025], [9.754, 5.909, 11.538], [1.234, 8.083, 9.094], [10.535, 6.84, 15.477], [5.326, 6.929, 8.23], [5.747, 4.28, 6.447], [5.149, 5.99, 14.003], [3.699, 2.698, 7.445], [0.401, 8.663, 10.348], [4.533, 1.888, 11.228], [3.79, 0.089, 5.613], [3.088, 2.938, 14.27], [8.681, 3.822, 6.28], [6.807, 9.943, 8.599], [10.037, 9.984, 9.903], [4.044, 8.15, 10.223], [4.597, 8.189, 6.06], [6.177, 4.528, 7.998], [0.676, 4.201, 8.624], [3.615, 1.616, 9.938], [8.748, 3.639, 7.9], [8.982, 10.395, 5.392], [0.69, 5.344, 12.171], [6.444, 6.332, 10.208], [1.889, 9.407, 6.961], [8.011, 6.479, 7.884], [9.74, 2.217, 9.816], [7.734, 0.675, 9.13], [2.148, 4.033, 9.255], [4.516, 2.015, 8.664], [4.229, 3.571, 15.222], [9.978, 0.842, 7.609], [9.97, 1.032, 5.993], [5.452, 10.163, 7.709], [8.366, 7.775, 5.57], [2.286, 2.546, 9.911], [2.732, 6.909, 7.266], [1.661, 9.078, 11.352], [0.962, 0.732, 5.385], [4.002, 10.023, 12.138], [3.124, 0.088, 9.786], [3.209, 9.382, 10.861], [9.45, 2.54, 5.633], [2.49, 1.681, 7.123], [5.546, 7.74, 12.201], [7.912, 9.303, 5.911], [5.622, 7.789, 10.588], [6.488, 8.993, 9.887], [9.066, 6.73, 6.624], [4.36, 7.166, 13.279], [4.341, 6.862, 6.921], [4.889, 5.607, 6.016], [4.771, 0.931, 12.553], [9.337, 5.275, 5.942], [9.723, 3.73, 9.2], [6.31, 1.004, 12.882], [0.046, 7.358, 6.954], [2.576, 5.037, 10.421], [9.312, 4.868, 10.29], [7.828, 9.237, 7.544], [9.814, 8.982, 22.552], [1.863, 4.198, 18.068], [7.332, 4.2, 15.022], [0.426, 0.232, 22.273], [7.145, 7.232, 23.644], [5.994, 1.982, 24.083], [4.554, 1.98, 22.563], [3.186, 8.973, 24.025], [9.447, 6.908, 18.236], [0.742, 5.482, 24.089], [1.03, 9.337, 16.483], [5.994, 5.485, 24.083], [4.443, 3.609, 18.416], [1.932, 1.925, 19.664], [7.146, 3.732, 23.649], [3.184, 5.477, 24.037], [4.085, 7.212, 18.406], [0.427, 3.73, 22.276], [9.811, 1.982, 22.555], [2.801, 7.372, 19.983], [3.149, 0.23, 22.078], [5.674, 3.73, 22.267], [3.185, 1.972, 24.042], [7.201, 5.373, 20.193], [9.812, 5.482, 22.552], [6.716, -0.117, 18.868], [0.742, 1.979, 24.092], [9.003, 0.595, 18.004], [7.108, 2.018, 20.13], [9.606, 2.006, 20.412], [1.81, 9.088, 19.82], [5.608, 1.869, 18.838], [0.405, 5.389, 18.78], [6.854, 3.755, 18.282], [2.921, 0.235, 20.03], [5.676, 7.228, 22.257], [4.557, 5.478, 22.562], [3.152, 7.218, 22.077], [8.433, 1.986, 24.021], [8.36, 7.137, 19.971], [6.07, 9.044, 16.694], [4.327, 5.431, 20.396], [1.894, 7.227, 23.662], [1.892, 3.727, 23.668], [8.402, 3.732, 22.064], [4.329, 8.944, 20.435], [5.678, 5.545, 18.906], [8.402, 0.236, 22.064], [7.143, 0.233, 23.646], [9.653, 5.476, 20.427], [5.281, 8.947, 18.48], [8.433, 8.983, 24.013], [2.955, 3.722, 19.814], [4.344, 1.963, 20.456], [8.457, 0.396, 19.912], [3.149, 3.72, 22.084], [0.743, 8.98, 24.09], [4.559, 8.978, 22.555], [7.344, 10.005, 14.65], [1.894, 0.228, 23.664], [8.44, 2.461, 12.895], [0.43, 7.233, 22.268], [8.339, 3.665, 19.842], [5.994, 8.982, 24.076], [8.434, 5.486, 24.016], [6.634, 7.498, 19.053], [8.404, 7.23, 22.061], [9.621, 3.918, 18.275], [5.676, 5.639, 16.852], [5.672, 0.232, 22.261], [6.016, 3.722, 16.316], [7.517, 0.02, 16.698], [1.81, 5.552, 20.223], [1.677, 2.568, 14.915], [2.828, 3.971, 12.955], [9.618, -0.089, 13.022], [8.903, 1.403, 15.322], [9.816, 4.019, 14.504], [4.154, 0.255, 18.42], [3.215, 6.089, 16.178], [10.482, 7.944, 16.863], [0.62, 1.878, 17.473], [6.253, 1.67, 16.793], [1.372, 7.069, 17.938], [9.157, 8.984, 20.341], [3.734, 1.53, 13.663], [8.896, 8.806, 16.607], [3.632, 8.178, 14.272], [8.284, 0.824, 13.713], [7.201, 7.206, 15.192], [6.502, 4.225, 12.556], [1.784, 10.003, 14.118]]}, "run_times": ["melt and quench of 2 cells with the learned potential PET-MAD, 64 runs (164 atoms): 1,806 to 5,911 s each on 4 vCPUs (AMD EPYC, Intel Xeon).", "r²SCAN relaxation, 127 runs (164 atoms): 127 to 850 s each on 16 vCPUs (AMD EPYC, Intel Xeon).", "HSE06 single point, 4 runs (164 atoms): 457 to 719 s each on 16 vCPUs (AMD EPYC)."]}